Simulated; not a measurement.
{"formula": "Ba2NiNpS5", "space_group": "Cmc2_1", "property": "orbital make-up of the electronic states", "method": {"name": "r²SCAN+rVV10, with Löwdin's projections of the states", "program": "our DFT code", "known_error": "In our tests on 61 crystals, our DFT code and VASP agreed within 0.05 eV on a centre and 1 point on a share nine times in ten, but another choice of orbitals often changes a share by 10 to 60% of itself, and typically moves a centre by 0.1 eV, or by 0.3 for an early metal's d and 0.7 for a metal's p."}, "notes": ["Our DFT code projects the states on free atoms' orbitals, made orthogonal by Löwdin's method, and our own script averages over energy, so counts and shares are approximate.", "A shell's centre is the mean energy of the middle 80% of its filled states, over all its element's atoms, and its marks are the means around their 10% and 90% points. Its count includes its share of the bonds, so a formally empty shell has one too.", "Energies are from the valence-band top, and states are counted down to −12 eV, or −17 for Ba 5p, Np 6d and S 3p. A shell may have gaps between its marks, so its centre is a mean and needn't be a level. Weight in a distant band can pull a mark far out, and the centre too.", "In reality the 5f states of Np are much changed by spin–orbit coupling and by correlation, which are left out, so their figures are only a rough guide.", "The shares of the highest filled and the lowest empty state are means over any states that are degenerate with them. Those within 0.3 eV can differ, since a flatter band nearby can outweigh that state.", "The rest of the states lies in shells that aren't named, such as most elements' outer s, or in no orbital, as between the atoms. Most metals' empty p shells aren't projected on, so their neighbours' counts and shares take in part of that weight.", "The empty d shell of Ba is projected on for the shares, and not for the counts.", "The d shells of Ba and Np are wide enough to take in part of the neighbours' states, so their weight in the filled states can be too high.", "These states are calculated without spin–orbit coupling, which would split Ba 5p.", "The remaining notes are on the crystal's structure and ground state.", "A partly filled 5f shell has several states in r²SCAN, and a calculation can end in one that is up to 0.1 eV per atom above the lowest, with another gap and another ranking of the magnetic orders.", "The ground state's moments on neptunium are the spins alone, without the orbital moments that spin–orbit coupling brings. The real moments on neptunium, and their order, may be quite different, or they may vanish.", "r²SCAN puts the filled 5f levels of neptunium too high and the empty ones too low, so the real gap may be much wider than r²SCAN's.", "r²SCAN+rVV10 can choose the wrong magnetic order, or give one to a crystal that really has none."], "caution": "The crystal's structure or ground state is in some doubt; see the notes after the results.", "values": {"filled_shells": {"Ba 5p": {"electrons_per_atom": 6.0, "centre_eV": -12.3, "lower_mark_eV": -13.2, "upper_mark_eV": -11.1}, "Ni 3d": {"electrons_per_atom": 8.4, "centre_eV": -2.66, "lower_mark_eV": -4.3, "upper_mark_eV": -0.9}, "Np 6d": {"electrons_per_atom": 2.4, "centre_eV": null, "lower_mark_eV": null, "upper_mark_eV": -1.9}, "Np 5f": {"electrons_per_atom": 3.9, "centre_eV": -1.04, "lower_mark_eV": -2.3, "upper_mark_eV": -0.5}, "S 3p": {"electrons_per_atom": 4.9, "centre_eV": -2.39, "lower_mark_eV": -4.2, "upper_mark_eV": -0.9}}, "shares_within_0.3_eV_of_the_valence_band_top_percent": {"S 3p": 50, "Ni 3d": 34, "Np 5f": 8, "Ba 5d": 4, "Np 6d": 2, "the rest": 3}, "shares_within_0.3_eV_of_the_conduction_band_bottom_percent": {"Ni 3d": 41, "Np 5f": 32, "S 3p": 17, "Ba 5d": 3, "Np 6d": 3, "the rest": 4}, "shares_of_the_highest_filled_state_percent": {"S 3p": 53, "Ni 3d": 32, "Np 5f": 9, "Ba 5d": 3, "Np 6d": 1, "the rest": 2}, "shares_of_the_lowest_empty_state_percent": {"Ni 3d": 50, "Np 5f": 25, "S 3p": 15, "Ba 5d": 3, "Np 6d": 2, "the rest": 4}}, "structure": {"cell": {"a": 4.16, "b": 17.379, "c": 12.726}, "sites": [["Ba", "4a", 0, 0.1222, 0], ["Ba", "4a", 0, 0.1155, 0.3584], ["Ni", "4a", 0, 0.4436, 0.0978], ["Np", "4a", 0, 0.1933, 0.6884], ["S", "4a", 0, 0.039, 0.6705], ["S", "4a", 0, 0.3148, 0.0457], ["S", "4a", 0, 0.3025, 0.3279], ["S", "4a", 0, 0.3433, 0.6798], ["S", "4a", 0, 0.5004, 0.9394]], "relaxed_in": "r²SCAN+rVV10", "starting_structure": "a calculated one from the Alexandria database"}, "ground_state": {"method": "r²SCAN+rVV10", "program": "our DFT code", "energy_above_hull_meV_per_atom": 27, "magnetic_order": "antiferromagnetic"}, "notes_on_the_results": {"notes": ["Part of Np 6d lies far down, among the s bands, which pull its lower mark down to −12.7 eV, and can pull its centre too, which comes out at −4.65 eV, so neither is given as a value.", "The highest energy at which Ba 5p holds most of the states is −11.92 eV, and the next band begins 0.15 eV above that.", "The remaining notes are on the crystal's structure and ground state.", "The ground state's band edges weren't searched for again with spin–orbit coupling, so its gap with that may be too wide."]}, "run_times": {"this_property": ["Our DFT code, r²SCAN+rVV10 single point with density of states, with its SCF unconverged, 2 runs (36 atoms, 48 k-points, 245-point k-mesh for the density of states, spin-polarised): 22 to 23 min each on 16 vCPUs (Intel Xeon).", "Our DFT code, r²SCAN+rVV10 single point with density of states, 2 runs (36 atoms, 48 k-points, 245-point k-mesh for the density of states, spin-polarised): 26 to 29 min each on 32 vCPUs (Intel Xeon).", "Together these used 42 vCPU-hours.", "Of these, the runs added for the analysis of the shells (methods run: r²SCAN+rVV10) used 20 vCPU-hours.", "Of these, the runs added for the analysis of the band edges (methods run: r²SCAN+rVV10) used 21 vCPU-hours.", "A calculation may also rest on runs that weren't added for it."]}}